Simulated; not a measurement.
{"formula": "Mg4GaSn2", "space_group": "P1", "property": "plasma frequency and Fermi velocity", "method": {"name": "r²SCAN", "program": "The DFT code and BoltzTraP2 26.3.1", "known_error": "In our tests on 28 metals, its plasma frequencies missed the measured ones by 13% in the median and were mostly too high, most of all in the magnets Fe and FeSn, at 1.7 and 2.6 times the measured."}, "notes": ["BoltzTraP2 interpolated the bands from 2804 irreducible k-points. The sums over the Fermi surface are at 300 K, without spin–orbit coupling. The plasma frequency is Drude's, unscreened. All electrons are taken to have one mean free path λ, which isn't calculated. Correlations that make electrons heavier are left out.", "The remaining notes are on the crystal's structure and ground state.", "r²SCAN puts grey tin, the reference for Sn, about 0.1 eV per atom too far below white tin, the metal (against the real difference in Mehl et al., arXiv:2010.07168). So a metal's formation energy can be about 0.1 eV too high for each Sn atom, as our fit to measured intermetallics also finds, with a wide scatter. That changes its energy above the hull only where elemental Sn is a competing phase."], "caution": "The crystal's structure or ground state is in some doubt; see the notes after the results.", "values": {"plasma_frequency_eV": 3.32, "rms_fermi_velocity_1e5_m_per_s": 5.68, "resistivity_times_mean_free_path_1e-16_ohm_m2": 27.5, "lowest_plasma_frequency_eV": 2.58, "highest_plasma_frequency_eV": 3.7, "resistivity_times_mean_free_path_along_best_axis_1e-16_ohm_m2": 23.3, "resistivity_times_mean_free_path_along_worst_axis_1e-16_ohm_m2": 42.6}, "structure": {"cell": {"a": 6.424, "b": 6.52, "c": 8.86, "alpha": 103.49, "beta": 103.5, "gamma": 107.98}, "sites": [["Mg", "1a", 0, 0, 0], ["Mg", "1a", 0.1028, 0.2228, 0.5978], ["Mg", "1a", 0.0904, 0.6913, 0.5488], ["Mg", "1a", 0.3296, 0.5405, 0.1197], ["Mg", "1a", 0.5405, 0.5022, 0.5093], ["Mg", "1a", 0.6082, 0.0592, 0.1762], ["Mg", "1a", 0.6093, 0.0447, 0.6254], ["Mg", "1a", 0.8238, 0.5219, 0.1149], ["Ga", "1a", 0.0771, 0.3242, 0.3001], ["Ga", "1a", 0.7538, 0.8197, 0.3716], ["Sn", "1a", 0.2323, 0.961, 0.3273], ["Sn", "1a", 0.384, 0.153, 0.8769], ["Sn", "1a", 0.4783, 0.7016, 0.8374], ["Sn", "1a", 0.9352, 0.5236, 0.8083]], "relaxed_in": "r²SCAN", "starting_structure": "a calculated one from the Alexandria database"}, "ground_state": {"method": "r²SCAN", "program": "dft", "energy_above_hull_meV_per_atom": 160, "magnetic_order": "none"}, "notes_on_the_results": {"notes": ["The plasma frequency is 3.70 eV at 22° from the normal to the bc plane, 3.56 at 5° from b and 2.58 at 2° from the normal to the ab plane, with a root mean square of 3.32. On their own k-mesh, these sums have 0.30 states per eV and atom at the Fermi level.", "The resistivity times λ is 23.3 × 10⁻¹⁶ Ω m² at 4° from a, 23.5 at 15° from b and 42.6 at 2° from the normal to the ab plane, with a harmonic mean of 27.5.", "The remaining notes are on the crystal's structure and ground state.", "The crystal's relaxation moved far from the starting structure."]}, "run_times": {"this_property": ["r²SCAN single point with band energies, 8 runs (14 atoms, 144 k-points): from 50 s (bands at 128 k-points) to 2.5 min (bands at 1,402 k-points) on 16 vCPUs, summing to 12 min.", "BoltzTraP2, band interpolation and Boltzmann transport, 4 runs (14 atoms, 7 bands): from 3 s (128 irreducible k-points) to 37 s (2,804 irreducible k-points) on 4 vCPUs (AMD EPYC), summing to 50 s.", "Together these used 3.2 vCPU-hours."]}}